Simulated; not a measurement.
{"formula": "CaCuAgSn2", "space_group": "I-4m2", "property": "optical response and colour of a metal", "method": {"name": "r²SCAN", "program": "dft", "known_error": "In our tests on 21 metals, its reflectance near 633 nm missed the measured one by 4 percentage points in the median, but by 19 to 28 in copper, TiN and AuAl₂, and in an earlier test by 38 in VN."}, "notes": ["The spectrum is that of independent particles, without local fields or spin–orbit coupling. The free electrons' damping isn't calculated, but taken as 0.1 eV. The transitions between bands are smeared by 0.1 eV, and their lifetimes, which would smooth peaks and dips, are left out.", "A reflectance is a flat surface's at normal incidence, and the colour is that of its mirror reflection in daylight. They and ε are means over polarisations. The film is free-standing and has that mean ε, and the sunlight is AM1.5G. The sphere is far smaller than the wavelength, and a value for a range is a mean over photon energy. The dip is the lowest clear local minimum from 390 to 750 nm, and its place is only rough.", "r²SCAN puts the filled d bands of Cu and Ag too high, so any transitions from them begin too low, in a true metal by some tenths of an eV.", "The lowest plasmon is taken as the first energy at which ε₁ rises through zero with an ε₂ under 2, or under 5 if that zero is sharp. The strongest peak of energy loss can lie far higher. Over 8 eV ε₁ often grazes zero, so the plasmon can be many eV wide, and another zero could have counted. Its energy hasn't been tested against measurement.", "The remaining notes are on the crystal's structure and ground state.", "r²SCAN puts grey tin, the reference for Sn, about 0.1 eV per atom too far below white tin, the metal (against the real difference in Mehl et al., arXiv:2010.07168). So a metal's formation energy can be about 0.1 eV too high for each Sn atom, as our fit to measured intermetallics also finds, with a wide scatter. That changes its energy above the hull only where elemental Sn is a competing phase."], "values": {"unscreened_plasma_energy_of_free_electrons_eV": 5.59, "least_unscreened_plasma_energy_over_polarisations_eV": 5.08, "polarisation_of_plasmon_and_onset": "along c", "lowest_plasmon_eV": 11.86, "interband_onset_eV": null, "reflectance_percent": {"450 nm": 52, "550 nm": 42, "633 nm": 42, "650 nm": 42}, "permittivity_at_633_nm": {"ε1": 1.6, "ε2": 12}, "dip_in_reflectance": {"wavelength_nm": 720, "reflectance_percent": 39}, "interband_ε2": {"0.5 eV": 24, "0.75 eV": 18, "1 eV": 13, "1.25 eV": 10, "1.5 eV": 8.9, "2 eV": 12, "3 eV": 11, "5 eV": 5.7}, "colour_CIELAB": {"L*": 71, "a*": 1, "b*": -8, "C*": 8}, "sunlight_absorbed_by_an_opaque_piece_percent": 45, "daylight_through_a_10_nm_film_percent": 36, "width_of_hyperbolic_range_eV": 0.0, "absorption_of_a_small_sphere_in_water_um2_per_um3": {"400 to 700 nm": 16, "700 to 1350 nm": 11}, "mean_interband_ε2_from_800_to_2500_nm": 14}, "structure": {"cell": {"a": 4.477, "c": 11.49}, "sites": [["Ca", "2a", 0, 0, 0], ["Cu", "2c", 0, 0.5, 0.25], ["Ag", "2d", 0, 0.5, 0.75], ["Sn", "4e", 0, 0, 0.3785]], "relaxed_in": "r²SCAN", "starting_structure": "a calculated one from the Alexandria database"}, "ground_state": {"method": "r²SCAN", "program": "dft", "energy_above_hull_meV_per_atom": 71, "magnetic_order": "none"}, "notes_on_the_results": {"notes": ["The free electrons' plasma energy is 5.59 eV (5.1 across c and 6.5 along c). The plasmon is given for light polarised along c, where the crystal conducts best. With the transitions between bands, the lowest plasmon lies at 11.86 eV, where that polarisation's ε₁ rises through zero and ε₂, with the free electrons' part, is 0.62.", "Up to 8 eV, the mean ε₂ of the transitions between bands has local peaks of 17 at 2.6 eV and 16 at 3.6 eV. For light polarised along c, the ε₂ of the transitions between bands is already over 1 at 0.3 eV, the lowest energy that is looked at, so no onset is given. A clear window, in which it stays under 1 just above the plasmon, is looked for only where the plasmon lies under 5 eV.", "At 633 nm, by axis, ε is 4.0 + 8.9i across c and −3.4 + 19i along c. Depending on the polarisation, it reflects 34% across c and 56% along c, a contrast of 22 points.", "Between 0.5 and 5 eV, a small sphere of it in water absorbs with its most prominent peak at 1.59 eV, where its cross-section for each volume is 17 μm² per μm³ and ε is −0.53 + 7.8i for the polarisation that absorbs most. By 5 eV that cross-section has risen further, to 92. The sphere's plasmon needs ε₁ near −3.5 and a small ε₂.", "From 1.62 eV to 3.54 eV, ε₁ is negative for one polarisation and positive for another. But to count as hyperbolic it has to be larger in size than ε₂ in both, and no such range is 0.05 eV wide. Within that stretch it comes nearest at 2.62 eV, where ε is 6.7 + 19i across c and −4.8 + 14i along c."]}, "run_times": {"this_property": ["r²SCAN single point with independent-particle optics (5 atoms, 512 k-points, 77 bands, k·p interpolation between the k-points): 98 s on 4 vCPUs (Intel Xeon)."]}}